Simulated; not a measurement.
{"formula": "SrCaMgAsP", "space_group": "Cmc2_1", "property": "Pockels effect", "method": {"name": "r²SCAN perturbation theory for χ⁽²⁾, the Raman tensors and the Born charges, and r²SCAN+rVV10 finite displacements for the vibrations at Γ, in a clamped cell at 0 K and at low optical frequency", "program": "The DFT code, with our own scripts for combining those by Veithen, Gonze and Ghosez's formula", "known_error": "In our tests on three crystals whose gaps in r²SCAN are under 1.5 eV, CdSe's r was 0.9 times the measured one, GaAs's 1.4 times, and CuCl's had the wrong sign."}, "notes": ["r is in Voigt's notation, with x, y and z along a, b and c. Symmetry gives the entries that aren't listed, and all change sign in the inverted crystal.", "Each largest value is over all polarisations of the light and directions of the field. The field's sense, which isn't given, is the one that makes r positive, and its parts' signs follow that.", "A field E changes the refractive index n by −n³rE/2.", "The remaining notes are on the crystal's structure and ground state.", "The gap in r²SCAN+rVV10 is typically 20 to 30% too narrow, by our tests."], "values": {"largest_r_pm_per_V": 1.75, "largest_n3r_pm_per_V": 35.6, "largest_n3r_over_the_permittivity_along_the_field_pm_per_V": 2.35, "of_the_largest_r": {"light_polarised": "along c", "field": "along c", "electrons_part_pm_per_V": 0.7, "ions_part_pm_per_V": 1.05, "clamped_permittivity_along_the_field": 15.2, "vibrations_that_give_most": [{"frequency_cm-1": 188, "part_pm_per_V": 0.88, "kinetic_energy": "52% on Ca, 25% on P and 13% on As"}, {"frequency_cm-1": 232, "part_pm_per_V": 0.47, "kinetic_energy": "60% on P and 31% on Mg"}]}, "r_pm_per_V": {"r33": 1.75, "r23": -1.57, "r42": -1.17, "r13": -0.52, "r51": 0.37}, "electrons_parts_pm_per_V": {"r33": 0.7, "r23": -0.59, "r42": -0.58, "r13": 0.37, "r51": 0.36}, "ions_parts_pm_per_V": {"r33": 1.05, "r23": -0.97, "r42": -0.6, "r13": -0.89, "r51": 0.01}, "refractive_indices_for_light_polarised": {"along a": 2.712, "along b": 2.686, "along c": 2.728}}, "structure": {"cell": {"a": 4.305, "b": 16.632, "c": 7.163}, "sites": [["Sr", "4a", 0, 0.2038, 0], ["Ca", "4a", 0, 0.0328, 0.3295], ["Mg", "4a", 0, 0.4041, 0.1667], ["As", "4a", 0, 0.4405, 0.5368], ["P", "4a", 0, 0.168, 0.5753]], "relaxed_in": "r²SCAN+rVV10", "starting_structure": "a calculated one from the Open Quantum Materials Database"}, "ground_state": {"method": "r²SCAN+rVV10", "program": "dft", "energy_above_hull_meV_per_atom": 1, "magnetic_order": "none"}, "notes_on_the_results": {"notes": ["The electrons' response keeps r²SCAN's own gap, which is about 1.5 eV on its k-mesh, though a mesh can miss the band edges. The cell is clamped, as above its acoustic resonances, so the part that a piezoelectric strain adds is left out.", "The product n³r is largest for about the same light and field as r.", "The ratio of n³r to the clamped permittivity along the field is largest for about the same light and field as r."]}, "run_times": {"this_property": ["r²SCAN DFPT Raman tensors and χ⁽²⁾ with their ground state (10 atoms, 48 k-points, 162-point k-mesh for the density and further k-points of its own for the field's response): 9.5 min on 16 vCPUs (Intel Xeon).", "r²SCAN+rVV10 finite-difference Γ-point phonons with their ground state (10 atoms, 60 k-points): 76 s on 16 vCPUs (Intel Xeon).", "r²SCAN DFPT permittivity and Born charges with their ground state (10 atoms, 60 k-points, 270-point k-mesh for the density and further k-points of its own for the field's response): 59 s on 16 vCPUs (AMD EPYC).", "Together these used 3.1 vCPU-hours."]}}